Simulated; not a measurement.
{"formula": "SrCa3Cu", "space_group": "Pm-3m", "property": "optical response and colour of a metal", "method": {"name": "r²SCAN", "program": "dft", "known_error": "In our tests on 21 metals, its reflectance near 633 nm missed the measured one by 4 percentage points in the median, but by 19 to 28 in copper, TiN and AuAl₂, and in an earlier test by 38 in VN."}, "notes": ["The spectrum is that of independent particles, without local fields or spin–orbit coupling. The free electrons' damping isn't calculated, but taken as 0.1 eV. The transitions between bands are smeared by 0.1 eV, and their lifetimes, which would smooth peaks and dips, are left out.", "A reflectance is a flat surface's at normal incidence, and the colour is that of its mirror reflection in daylight. They and ε are means over polarisations. The film is free-standing and has that mean ε, and the sunlight is AM1.5G. The sphere is far smaller than the wavelength, and a value for a range is a mean over photon energy.", "r²SCAN puts the filled d bands of Cu too high, so any transitions from them begin too low, in a true metal by some tenths of an eV. These are the figures of the magnetic order that is given, and can change much with that order. The plasma energy and colour can be far off if the moments are false.", "The lowest plasmon is taken as the first energy at which ε₁ rises through zero with an ε₂ under 2, or under 5 if that zero is sharp. The strongest peak of energy loss can lie far higher.", "The remaining notes are on the crystal's structure and ground state.", "r²SCAN can give a metal moments that are too large, or that the real one lacks, and can choose the wrong order."], "structure": {"cell": {"a": 5.787}, "sites": [["Sr", "1a", 0, 0, 0], ["Ca", "3c", 0, 0.5, 0.5], ["Cu", "1b", 0.5, 0.5, 0.5]], "relaxed_in": "r²SCAN", "starting_structure": "a calculated one from the Alexandria database"}, "values": {"unscreened_plasma_energy_of_free_electrons_eV": 3.17, "lowest_plasmon_eV": 4.21, "interband_onset_eV": null, "width_of_clear_window_above_plasmon_eV": 0.0, "reflectance_percent": {"450 nm": 63, "550 nm": 67, "633 nm": 69, "650 nm": 69}, "permittivity_at_633_nm": {"ε1": -8.6, "ε2": 7.0}, "interband_ε2": {"0.5 eV": 35, "0.75 eV": 32, "1 eV": 28, "1.25 eV": 25, "1.5 eV": 14, "2 eV": 6.4, "3 eV": 2.3, "5 eV": 2.5}, "plasmonic_quality_−ε1/ε2_at_633_nm": 1.2, "colour_CIELAB": {"L*": 85, "a*": 0, "b*": 5, "C*": 5}, "sunlight_absorbed_by_an_opaque_piece_percent": 34, "daylight_through_a_10_nm_film_percent": 55, "absorption_of_a_small_sphere_in_water_um2_per_um3": {"400 to 700 nm": 63, "700 to 1350 nm": 6.4}, "mean_interband_ε2_from_800_to_2500_nm": 28}, "ground_state": {"method": "r²SCAN", "program": "dft", "energy_above_hull_meV_per_atom": 46, "magnetic_order": "ferrimagnetic"}, "notes_on_the_results": {"notes": ["With the transitions between bands, the lowest plasmon lies at 4.21 eV, where the mean ε₁ rises through zero and ε₂, with the free electrons' part, is 1.3.", "Up to 8 eV, the mean ε₂ of the transitions between bands has a local peak of 3.0 at 5.8 eV. It is already over 1 at 0.3 eV, the lowest energy that is looked at, so no onset is given. It is over 1 at the plasmon, so no clear window, in which it would stay under 1, opens there.", "Between 0.5 and 5 eV, a small sphere of it in water absorbs with its most prominent peak at 2.84 eV, where its cross-section for each volume is 130 μm² per μm³ and ε is −3.2 + 2.3i. The sphere's plasmon needs ε₁ near −3.5 and a small ε₂."]}, "run_times": {"this_property": ["r²SCAN single point with independent-particle optics (5 atoms, 500 k-points, 105 bands, k·p interpolation between the k-points, spin-polarised): 45 s on 4 vCPUs (AMD EPYC)."]}}